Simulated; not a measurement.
{"formula": "Tl2SrMnCl6", "space_group": "R-3", "property": "refractive index and optical absorption", "method": {"name": "r²SCAN+U+rVV10 by independent particles, moved to HSE06's gap, without excitons, local fields, phonons or spin–orbit coupling", "program": "dft", "known_error": "We have no test on magnets, and in our tests on 54 other crystals with direct gaps over 1.2 eV, it missed the refractive index measured below the gap by 3% on average."}, "notes": ["In a magnet one shift for all transitions is crude, and those within an ion's own shell, which colour many such crystals, are missing. If p, d or f levels of Tl form a band edge, spin–orbit coupling mixes them, which can brighten a weak or forbidden transition, though not one that parity forbids.", "Spin–orbit coupling, which is left out, narrows the band gap by an estimated 0.28 eV, and may move the onsets by as much.", "The onsets share the error of HSE06's gap. In our tests on 44 magnetic insulators of 3d metals, HSE06 missed the measured gap, mostly an edge of absorption, by 0.7 eV on average, and was usually too wide.", "The remaining notes are on the crystal's structure and ground state.", "In our tests on five chlorides and bromides, the gap in r²SCAN with a U was up to 1.5 eV too narrow.", "With spin–orbit coupling a gap in r²SCAN+U+rVV10 is usually too narrow, so it needn't be nearer the real one than the gap without.", "r²SCAN+U+rVV10 can choose the wrong magnetic order, or give one to a crystal that really has none."], "values": {"refractive_index_at_long_wavelengths": 1.86, "electronic_permittivity": 3.46, "refractive_index_at_589_nm": 1.9, "refractive_index_at_589_nm_by_polarisation": {"across c": 1.91, "along c": 1.88}, "birefringence_at_long_wavelengths": 0.023, "birefringence_at_589_nm": 0.024, "abbe_number": 30, "onset_of_direct_absorption_at_1_per_μm_eV": 5.19, "onset_above_band_gap_eV": 0.18, "onset_of_direct_absorption_at_10_per_μm_eV": 5.51, "direct_absorption_at_589_nm_per_μm": 0, "efficiency_of_an_ideal_solar_cell_0.5_μm_thick_by_direct_absorption_percent": 0.0}, "structure": {"cell": {"a": 7.548, "c": 17.329}, "sites": [["Tl", "6c", 0, 0, 0.2658], ["Sr", "3a", 0, 0, 0], ["Mn", "3b", 0, 0, 0.5], ["Cl", "18f", 0.0299, 0.4347, 0.25]], "relaxed_in": "r²SCAN+U+rVV10 (U = 1.7 eV on Mn)", "starting_structure": "a calculated one from the Alexandria database"}, "ground_state": {"method": "r²SCAN+U+rVV10", "program": "dft", "energy_above_hull_meV_per_atom": 46, "magnetic_order": "antiferromagnetic"}, "notes_on_the_results": {"notes": ["Every transition is moved up by 0.76 eV, which makes the least direct gap 5.09 eV, as in HSE06. The band gap in HSE06 is 5.01 eV, and without phonons nothing is absorbed between the two.", "The transition across r²SCAN+U+rVV10's least direct gap is forbidden or nearly so: its Kane energy 2|p|²/m is under 0.01 eV. The first transition at that point whose mean Kane energy is 1 eV or more lies 0.25 eV higher.", "The polarisations' onsets lie close together: their spread, from where one reaches 1 per μm to where all do, is 0.01 eV.", "Up to 12 eV, the mean ε₂, smoothed by 0.1 eV, has peaks of 6.6 at 6.9 eV, 4.3 at 9.1 eV and 3.0 at 11.1 eV.", "The remaining notes are on the crystal's structure and ground state.", "The spins lie 7.2 Å or more apart and hardly couple, so they would be paramagnetic at all but the lowest temperatures."]}, "run_times": {"this_property": ["HSE06 single point with band energies (20 atoms, 16 k-points, bands at 2 k-points, spin-polarised): 1.8 min on 16 vCPUs (Intel Xeon).", "r²SCAN+U+rVV10 single point with independent-particle optics (20 atoms, 81 k-points, 214 bands, k·p interpolation between the k-points, spin-polarised): 2.5 min on 16 vCPUs (Intel Xeon).", "r²SCAN+U+rVV10 single point with independent-particle optics (20 atoms, 81 k-points, 1 k-point for the optics, 69 empty bands, spin-polarised): 53 s on 16 vCPUs (Intel Xeon).", "Together these used 84 vCPU-minutes."]}}